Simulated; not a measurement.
{"formula": "Ta4InSiC2", "space_group": "P-6m2", "property": "relaxed structure and formation energy", "method": {"name": "r²SCAN", "program": "dft", "known_error": "On alloys and other crystals with few anions or none in our tests, it missed measured formation enthalpies by 0.05 eV per atom and volumes by 1.5% on average. Its competing phases and elements may have used any of our builds. Put on one zero, their energies agreed within 0.13 meV per atom in nine of ten, but about one magnetic run in fifty ended in another state."}, "notes": ["A learned potential took the relaxation's first steps, and DFT finished it. No distortion of lower symmetry was looked for, except any that an order of spins or orbitals brings, so the crystal may be unstable against one.", "The values with spin–orbit coupling rest on a further run, with no atom moved. All the others leave it out.", "The hull is built from a list of measured and predicted phases of these elements, in the same method. Most of those were relaxed by a learned potential and then loosely by DFT, which in a few left the potential's cell as it was.", "In our tests the cohesive energies of 22 transition metals missed by 0.4 eV per atom on average, and a compound carries its elements' errors in proportion.", "The states at the Fermi level are averaged over about 0.1 eV.", "A label such as Ta1 counts that element's sites, in the structure's order.", "Our list of phases has no other structure of this formula, so none was compared."], "structure": {"cell": {"a": 3.18, "c": 13.352}, "sites": [["Ta", "2g", 0, 0, 0.3584], ["Ta", "2h", "1/3", "2/3", 0.1788], ["In", "1a", 0, 0, 0], ["Si", "1d", "1/3", "2/3", 0.5], ["C", "2i", "2/3", "1/3", 0.267]], "relaxed_in": "r²SCAN", "before_relaxation": {"source": "a calculated one from the Open Quantum Materials Database", "space_group": "P-6m2", "cell": {"a": 3.187, "c": 13.477}, "sites": [["Ta", "2g", 0, 0, 0.3578], ["Ta", "2h", "1/3", "2/3", 0.1786], ["In", "1a", 0, 0, 0], ["Si", "1d", "1/3", "2/3", 0.5], ["C", "2i", "2/3", "1/3", 0.2666]]}}, "values": {"formation_energy_eV_per_atom": -0.512, "energy_above_hull_meV_per_atom": 98, "cohesive_energy_eV_per_atom": 7.28, "band_gap_eV": 0.0, "states_at_fermi_level_per_eV_per_atom": 0.34, "unenhanced_sommerfeld_coefficient_mJ_per_K2_per_mol_of_atoms": 0.8, "density_g_per_cm3": 12.65, "volume_Å3_per_atom": 14.62, "magnetic_order": "none", "formation_energy_with_spin_orbit_eV_per_atom": -0.515, "band_gap_with_spin_orbit_eV": 0.0, "states_at_fermi_level_with_spin_orbit_per_eV_per_atom": 0.33, "dimensions_of_bonding": 3, "is_polar": false, "nearest_neighbours_Å": {"Ta–C": 2.18, "Ta–Si": 2.64, "Ta–In": 3.01}, "neighbours": {"Ta1": "3 C at 2.21 Å, 3 Si at 2.64 Å and 9 Ta (3 at 3.02 and 6 at 3.18 Å)", "Ta2": "3 C at 2.18 Å, 3 In at 3.01 Å and 9 Ta (3 at 3.02 and 6 at 3.18 Å)", "In": "6 Ta at 3.01 Å and 6 In at 3.18 Å [anticuboctahedron]", "Si": "6 Ta at 2.64 Å [trigonal prism]", "C": "6 Ta (3 at 2.18 and 3 at 2.21 Å) [CTa₆ octahedron, angles 87 to 94°]"}, "shortest_distances_of_other_pairs_Å": {"Si–Si": 3.18}, "lowest_mixture_of_other_formulas": [{"formula": "Ta6C5", "space_group": "P3_112", "share_of_atoms": 0.55, "formation_energy_eV_per_atom": -0.718, "structure_is_by_analogy": true}, {"formula": "Ta5Si3", "space_group": "I4/mcm", "share_of_atoms": 0.314, "formation_energy_eV_per_atom": -0.669, "structure_is_from": "the Materials Project"}, {"formula": "In", "share_of_atoms": 0.125}, {"formula": "TaSi2", "space_group": "P6_422", "share_of_atoms": 0.011, "formation_energy_eV_per_atom": -0.46, "structure_is_from": "the Materials Project"}], "energy_above_that_mixture_meV_per_atom": 98}, "notes_on_the_results": {"notes": ["Through its 3 C, each Ta shares edges with 3 Ta, and corners with 9 Ta (Ta–C–Ta 92 to 179°). That count leaves out In and Si.", "The formation energy is relative to bcc Ta, tetragonal In, diamond Si and graphite.", "No lower state came from starting with parallel spins."]}, "run_times": {"relaxation_and_ground_state": ["The learned potential PET-MAD, first guess at the structure, which DFT may not use (8 atoms): 15 s on 4 vCPUs (AMD EPYC).", "r²SCAN single point, 5 runs (8 atoms): from 8 s (363 k-points, light settings) to 19 s (1,024 k-points) on 4 vCPUs (Intel Xeon), summing to 66 s.", "r²SCAN relaxation (8 atoms, 432 k-points, 6 steps): 25 s on 4 vCPUs (Intel Xeon).", "r²SCAN single point with band energies (8 atoms, 432 k-points, bands at 164 k-points): 20 s on 4 vCPUs (Intel Xeon).", "r²SCAN single point with density of states (8 atoms, 243 k-points, 1,944-point k-mesh for the density of states): 24 s on 4 vCPUs (Intel Xeon).", "r²SCAN+SOC single point with density of states (8 atoms, 243 k-points, 1,944-point k-mesh for the density of states): 23 s on 16 vCPUs (Intel Xeon).", "Together these used 16 vCPU-minutes."]}}